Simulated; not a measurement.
{"formula": "Na2AlCrF8", "space_group": "Cmmm", "property": "effective masses", "method": {"name": "r²SCAN+U without spin–orbit coupling or phonons, as the bare bands' conductivity masses, averaged over each edge's carriers at 300 K", "program": "The DFT code and BoltzTraP2 26.3.1"}, "notes": ["A carrier's mass is the harmonic mean over directions.", "The distance to the next band is the least at one k-point, among the states within 0.1 eV of the edge.", "A density-of-states mass is that of one band with both spins which would hold as many carriers.", "The moments are held in their order, which a real crystal may have lost at 300 K. Another order, even of nearly the same energy, can halve or double a heavy mass.", "Values are capped at 50 mₑ. A heavier mass is only rough, and the interpolation's noise can make it far too light.", "These masses can depend strongly on the U, and with the same U two codes differed by a quarter in one of our tests. Real carriers in such a crystal may hop as small polarons, which are left out.", "Coordinates of k are in the reciprocal axes of the conventional cell.", "The remaining notes are on the crystal's structure and ground state.", "In our tests on five chlorides and bromides, the gap in r²SCAN with a U was up to 1.5 eV too narrow. We have tested no fluoride, whose gap may be several eV too narrow.", "r²SCAN+U can choose the wrong magnetic order, or give one to a crystal that really has none."], "caution": "Some of these results are doubtful; see the notes after them.", "values": {"electron_mass_mₑ": 6.0, "electron_masses_by_direction_mₑ": {"along c": 2.1, "along b": "over 50", "along a": "over 50"}, "electron_density_of_states_mass_mₑ": 11, "effective_density_of_conduction_states_at_300_K_per_cm3": 8.9e+20, "conduction_bottom_at": "near k = (0.07, 0.36, 0.5)", "distance_to_the_next_conduction_band_of_its_spin_eV": 0.78, "distance_to_the_conduction_bottom_of_the_other_spin_eV": 1.12, "hole_mass_mₑ": "over 50", "hole_masses_by_direction_mₑ": {"along a": 33, "along c": "over 50", "along b": "over 50"}, "hole_density_of_states_mass_mₑ": 23, "effective_density_of_valence_states_at_300_K_per_cm3": 2.8e+21, "valence_top_at": "zone-boundary point k = (0, 1, 0)", "distance_to_the_next_valence_band_of_its_spin_eV": 0.0, "distance_to_the_valence_top_of_the_other_spin_eV": 1.79}, "structure": {"cell": {"a": 6.819, "b": 7.093, "c": 5.982}, "sites": [["Na", "4k", 0, 0, 0.2433], ["Al", "2b", 0.5, 0, 0], ["Cr", "2c", 0.5, 0, 0.5], ["F", "4g", 0.2441, 0, 0], ["F", "4h", 0.2271, 0, 0.5], ["F", "8n", 0, 0.3295, 0.2398]], "relaxed_in": "r²SCAN+U (U = 1 eV on Cr)", "starting_structure": "a calculated one from the Alexandria database"}, "ground_state": {"method": "r²SCAN+U", "program": "dft", "energy_above_hull_meV_per_atom": 49, "magnetic_order": "ferromagnetic", "kind_of_order_is_decided_in_this_method": false}, "notes_on_the_results": {"notes": ["Electrons, whose edge lies at a point near k = (0.07, 0.36, 0.5): 2.06 mₑ along c, 120 along b and 570 along a, with a harmonic mean of 6.05. Their density-of-states mass, that of one band with both spins which would hold as many carriers as all their valleys do, is 10.8 mₑ. At the edge's own wavevector, the next band of its spin lies 0.98 eV higher. Among the states within 0.1 eV of the edge, that vertical distance falls to about 0.78 eV. The other spin's edge lies about 1.12 eV higher.", "Holes, whose edge lies at the zone-boundary point k = (0, 1, 0): 32.8 mₑ along a, 84 along c and 130 along b, with a harmonic mean of 60. Their density-of-states mass, that of one band with both spins which would hold as many carriers as all their valleys do, is 23.3 mₑ. At the edge's own wavevector, the next band of its spin lies 0.09 eV lower. Among the states within 0.1 eV of the edge, that vertical distance falls to zero. The other spin's edge lies about 1.79 eV lower.", "The remaining notes are on the crystal's structure and ground state.", "The magnetic order is undecided, since the lowest states are too close to rank with confidence.", "The gap depends on the order: in r²SCAN+U and on the same k-points, another state, with opposed spins and no net moment, has a gap that is 0.11 eV wider."], "on_the_method": {"known_error": "We have no test on magnets or on bands as narrow as its electrons' and holes', whose masses depend strongly on the functional and the U, and whose real carriers often hop as small polarons."}}, "run_times": {"this_property": ["r²SCAN+U single point with band energies, 5 runs (12 atoms, 256 k-points, spin-polarised): from 10 s (bands at 117 k-points) to 31 s (bands at 293 k-points) on 16 vCPUs (Intel Xeon), summing to 95 s.", "r²SCAN+U single point with band energies (12 atoms, 256 k-points, bands at 1 k-point, spin-polarised): 20 s on 4 vCPUs (Intel Xeon).", "BoltzTraP2, band interpolation and Boltzmann transport (12 atoms, 3 bands, 445 irreducible k-points): 5 s on 4 vCPUs (AMD EPYC).", "Together these used 27 vCPU-minutes."]}}